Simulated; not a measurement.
{"material": "monolayer Bi₂Te₃ on CoSi₂(111)", "family": "contacts to monolayer semiconductors", "design": {"channel": "Bi2Te3", "contact": "CoSi2", "face": null}, "system": "monolayer Bi₂Te₃ on CoSi₂(111)", "channel": "Bi₂Te₃", "contact": "CoSi₂", "contact_structure": "fluorite", "contact_face": "(111)", "method": "One unstrained sheet on a slab of the contact, relaxed in r²SCAN+rVV10 by our DFT code, with 0.1 eV of Gaussian smearing, from a structure that the learned potential PET-MAD had chosen and relaxed. The Fermi level and the electrostatic potential are from r²SCAN+rVV10 single points in our DFT code. The work of separation is from r²SCAN+rVV10 single points on the whole and its two parts, in our DFT code. The free sheet's HSE06 band edges, from our DFT code, with spin–orbit shifts from HSE06 runs with and without the coupling in our DFT code, are placed by the electrostatic potential at the sheet's innermost atoms. The values are the cells' weighted mean. The check against measurements used spin–orbit shifts from r²SCAN+rVV10 in VASP, and wasn't repeated with the shifts that are used here.", "check_against_measurements": {"summary": "Against published spectra of 18 monolayers on clean conductors (such as those of Bruix et al.), hole barriers were 0.20 eV off (root mean square, and 0.64 at worst), and the change from one channel to another 0.13 eV off, while three monolayer transistors' electron barriers (Xing et al. and Liu et al.) were 0.16 to 0.63 eV under the calculated ones. The change from one contact to another is much less sure: in those spectra it was 0.23 eV off, no better than predicting no change (0.20), and in devices, mostly of thicker flakes that were calculated as one sheet, it was 0.34 eV off against 0.42, a gain that rests on one laboratory's series, with only 5 of 14 large calculated changes measured at half their size or more. One more measured contact gave no result, as its relaxation didn't settle. A later comparison, with one spectrum each of MoSSe, WSSe, PtTe₂, phosphorene, arsenene and PbI₂ (such as that of Sakano et al.), was worse: their hole barriers were 0.38 eV off (0.73 for phosphorene), and a change of channel 0.41 eV, against 0.73 for predicting none. Beyond those, only the dichalcogenides of Mo and W, PtSe₂, InSe and GaSe were compared. The other properties, the metallic compounds and most of the other contacts weren't.", "properties": {"electron barrier": {"bar": "missed, with an error of 0.23 eV in a change of contact in spectra, against 0.20 for predicting no change, though it met the bar in devices and, over all the spectra, for a change of channel", "least_change_taken_as_resolved": "0.45 eV"}, "hole barrier": {"bar": "missed, with an error of 0.23 eV in a change of contact in spectra, against 0.20 for predicting no change, though it met the bar in devices and, over all the spectra, for a change of channel", "least_change_taken_as_resolved": "0.45 eV"}}, "failed": {"a barrier's change between two contacts, against spectra": "an error in a change of 0.23 eV, against a bar of 0.40 and 0.20 for predicting no change, though it beat that against devices"}}, "limits": "This is an ideal, clean and static contact to an undoped sheet, unlike a metal that is evaporated straight onto one. The free sheet's edges are moved rigidly, which leaves out the contact's screening of the gap and the mixing of their states. Barriers read from transistors can be far lower. Only pure Fe, Co and Ni have spin, and no charge density wave is looked for, though a contact's free top layer can relax into one. The sheet can shift one thin slab's work function by up to about 0.3 eV.", "caution": "Some of these results are doubtful; see the notes after them.", "definitions": "The electron barrier is the sheet's conduction edge less the Fermi level, and the hole barrier the Fermi level less its valence edge. The spacing is between the two facing planes of atoms. The work of separation parts the two without letting either relax.", "free_sheet": {"structure": "quintuple layer", "lattice_A": [4.372, 4.372], "ionisation_energy_eV": 5.577, "electron_affinity_eV": 5.139}, "values": {"electron_barrier_eV": -0.763, "hole_barrier_eV": 1.201, "work_function_of_slab_underside_eV": 5.258, "vacuum_level_change_on_adding_sheet_eV": -0.785, "rigid_work_of_separation_J_per_m2": 0.68, "spacing_between_outer_planes_A": 2.504}, "cells": [{"contact_thickness": "9 planes", "contact_strains": [0.009, 0.009], "area_A2": 49.66, "weight": 0.5, "values": {"electron_barrier_eV": -0.767, "hole_barrier_eV": 1.204, "work_function_of_slab_underside_eV": 5.297, "vacuum_level_change_on_adding_sheet_eV": -0.823, "rigid_work_of_separation_J_per_m2": 0.731, "spacing_between_outer_planes_A": 2.488}, "largest_force_eV_per_A": 0.023, "structure_from_learned_potential": {"cell_A": [[-0.0, 7.573, 0.0], [-6.558, -3.786, 0.0], [0.0, 0.0, 31.591]], "symbols": ["Bi", "Bi", "Te", "Te", "Te", "Bi", "Bi", "Te", "Te", "Te", "Bi", "Bi", "Te", "Te", "Te", "Si", "Si", "Si", "Si", "Co", "Co", "Co", "Co", "Si", "Si", "Si", "Si", "Si", "Si", "Si", "Si", "Co", "Co", "Co", "Co", "Si", "Si", "Si", "Si", "Si", "Si", "Si", "Si", "Co", "Co", "Co", "Co", "Si", "Si", "Si", "Si"], "positions_A": [[-4.25, 0.035, 22.846], [-4.179, 2.538, 18.734], [-2.072, 1.196, 20.758], [-4.254, 0.028, 17.049], [-4.233, 2.58, 24.586], [0.118, 0.038, 22.882], [0.101, 2.626, 18.745], [2.214, 1.347, 20.765], [0.115, 0.04, 17.087], [0.088, 2.581, 24.59], [-2.064, 3.822, 22.869], [-2.106, 6.28, 18.717], [0.205, 5.14, 20.778], [-2.078, 3.816, 16.608], [-2.068, 6.314, 24.591], [0.062, 3.791, 14.32], [-3.309, 1.835, 14.316], [-0.001, 0.0, 14.327], [-3.316, -1.84, 14.32], [-2.18, -0.007, 13.691], [-5.468, -1.892, 13.694], [-2.192, 3.781, 13.884], [-5.464, 1.89, 13.693], [-1.104, 1.914, 12.994], [-4.368, -0.001, 12.939], [-1.106, 5.653, 12.993], [-4.351, 3.786, 12.995], [-5.465, 1.893, 11.434], [-2.186, 3.786, 11.434], [-5.465, -1.893, 11.434], [-2.186, 0.0, 11.434], [-1.093, 1.893, 10.69], [-4.372, 0.0, 10.69], [-1.093, 5.68, 10.69], [-4.372, 3.786, 10.69], [0.0, 3.786, 9.908], [-3.279, 1.893, 9.908], [0.0, 0.0, 9.908], [-3.279, -1.893, 9.908], [-4.372, 3.786, 8.372], [-1.093, 5.68, 8.372], [-4.372, 0.0, 8.372], [-1.093, 1.893, 8.372], [0.0, 3.786, 7.61], [-3.279, 1.893, 7.61], [0.0, 0.0, 7.61], [-3.279, -1.893, 7.61], [-5.465, 1.893, 7.0], [-2.186, 3.786, 7.0], [-5.465, -1.893, 7.0], [-2.186, 0.0, 7.0]]}, "structure_after_dft": {"cell_A": [[-0.0, 7.573, 0.0], [-6.558, -3.786, 0.0], [0.0, 0.0, 31.591]], "symbols": ["Bi", "Bi", "Te", "Te", "Te", "Bi", "Bi", "Te", "Te", "Te", "Bi", "Bi", "Te", "Te", "Te", "Si", "Si", "Si", "Si", "Co", "Co", "Co", "Co", "Si", "Si", "Si", "Si", "Si", "Si", "Si", "Si", "Co", "Co", "Co", "Co", "Si", "Si", "Si", "Si", "Si", "Si", "Si", "Si", "Co", "Co", "Co", "Co", "Si", "Si", "Si", "Si"], "positions_A": [[-4.272, 0.027, 22.662], [-4.19, 2.503, 18.61], [-2.097, 1.222, 20.644], [-4.267, 0.029, 16.846], [-4.254, 2.573, 24.444], [0.106, 0.032, 22.767], [0.109, 2.646, 18.614], [2.23, 1.33, 20.65], [0.102, 0.033, 16.948], [0.07, 2.56, 24.449], [-2.082, 3.818, 22.75], [-2.156, 6.301, 18.592], [0.156, 5.104, 20.651], [-2.091, 3.811, 16.636], [-2.082, 6.312, 24.444], [0.075, 3.792, 14.332], [-3.304, 1.832, 14.328], [0.006, 0.001, 14.294], [-3.312, -1.833, 14.333], [-2.178, -0.004, 13.706], [-5.462, -1.884, 13.708], [-2.185, 3.786, 13.977], [-5.454, 1.893, 13.709], [-1.104, 1.922, 13.039], [-4.363, 0.002, 12.979], [-1.102, 5.648, 13.038], [-4.338, 3.791, 13.039], [-5.465, 1.893, 11.446], [-2.186, 3.786, 11.446], [-5.465, -1.893, 11.446], [-2.186, 0.0, 11.446], [-1.093, 1.893, 10.744], [-4.372, 0.0, 10.744], [-1.093, 5.68, 10.744], [-4.372, 3.786, 10.744], [0.0, 3.786, 9.986], [-3.279, 1.893, 9.986], [0.0, 0.0, 9.986], [-3.279, -1.893, 9.986], [-4.372, 3.786, 8.437], [-1.093, 5.68, 8.437], [-4.372, 0.0, 8.437], [-1.093, 1.893, 8.437], [0.0, 3.786, 7.709], [-3.279, 1.893, 7.709], [0.0, 0.0, 7.709], [-3.279, -1.893, 7.709], [-5.465, 1.893, 7.079], [-2.186, 3.786, 7.079], [-5.465, -1.893, 7.079], [-2.186, 0.0, 7.079]]}}, {"contact_thickness": "12 planes", "contact_strains": [0.009, 0.009], "area_A2": 49.66, "weight": 0.5, "values": {"electron_barrier_eV": -0.759, "hole_barrier_eV": 1.197, "work_function_of_slab_underside_eV": 5.22, "vacuum_level_change_on_adding_sheet_eV": -0.748, "rigid_work_of_separation_J_per_m2": 0.629, "spacing_between_outer_planes_A": 2.521}, "largest_force_eV_per_A": 0.016, "structure_from_learned_potential": {"cell_A": [[-0.0, 7.573, 0.0], [-6.558, -3.786, 0.0], [0.0, 0.0, 34.635]], "symbols": ["Bi", "Bi", "Te", "Te", "Te", "Bi", "Bi", "Te", "Te", "Te", "Bi", "Bi", "Te", "Te", "Te", "Si", "Si", "Si", "Si", "Co", "Co", "Co", "Co", "Si", "Si", "Si", "Si", "Si", "Si", "Si", "Si", "Co", "Co", "Co", "Co", "Si", "Si", "Si", "Si", "Si", "Si", "Si", "Si", "Co", "Co", "Co", "Co", "Si", "Si", "Si", "Si", "Si", "Si", "Si", "Si", "Co", "Co", "Co", "Co", "Si", "Si", "Si", "Si"], "positions_A": [[-10.809, 3.768, 25.888], [-10.742, 6.272, 21.784], [-8.633, 4.935, 23.806], [-10.819, 3.765, 20.089], [-10.792, 6.312, 27.632], [-6.438, 3.77, 25.926], [-6.466, 6.366, 21.785], [-4.345, 5.086, 23.803], [-6.444, 3.782, 20.125], [-6.471, 6.312, 27.635], [-8.622, 7.554, 25.915], [-8.67, 10.018, 21.753], [-6.36, 8.874, 23.823], [-8.646, 7.556, 19.662], [-8.624, 10.05, 27.635], [0.062, 3.788, 17.363], [-3.31, 1.831, 17.36], [-0.003, -0.002, 17.37], [-3.318, -1.841, 17.364], [-2.182, -0.009, 16.733], [-5.471, -1.896, 16.734], [-2.193, 3.78, 16.94], [-5.464, 1.886, 16.736], [-1.108, 1.914, 16.04], [-4.369, -0.004, 15.984], [-1.107, 5.65, 16.042], [-4.35, 3.782, 16.043], [-5.465, 1.893, 14.478], [-2.186, 3.786, 14.478], [-5.465, -1.893, 14.478], [-2.186, 0.0, 14.478], [-1.093, 1.893, 13.742], [-4.372, 0.0, 13.742], [-1.093, 5.68, 13.742], [-4.372, 3.786, 13.742], [0.0, 3.786, 12.974], [-3.279, 1.893, 12.974], [0.0, 0.0, 12.974], [-3.279, -1.893, 12.974], [-4.372, 3.786, 11.434], [-1.093, 5.68, 11.434], [-4.372, 0.0, 11.434], [-1.093, 1.893, 11.434], [0.0, 3.786, 10.678], [-3.279, 1.893, 10.678], [0.0, 0.0, 10.678], [-3.279, -1.893, 10.678], [-5.465, 1.893, 9.91], [-2.186, 3.786, 9.91], [-5.465, -1.893, 9.91], [-2.186, 0.0, 9.91], [-3.279, -1.893, 8.369], [0.0, 0.0, 8.369], [-3.279, 1.893, 8.369], [0.0, 3.786, 8.369], [-5.465, 1.893, 7.609], [-2.186, 3.786, 7.609], [-5.465, -1.893, 7.609], [-2.186, 0.0, 7.609], [-4.372, 3.786, 7.0], [-1.093, 5.68, 7.0], [-4.372, 0.0, 7.0], [-1.093, 1.893, 7.0]]}, "structure_after_dft": {"cell_A": [[-0.0, 7.573, 0.0], [-6.558, -3.786, 0.0], [0.0, 0.0, 34.635]], "symbols": ["Bi", "Bi", "Te", "Te", "Te", "Bi", "Bi", "Te", "Te", "Te", "Bi", "Bi", "Te", "Te", "Te", "Si", "Si", "Si", "Si", "Co", "Co", "Co", "Co", "Si", "Si", "Si", "Si", "Si", "Si", "Si", "Si", "Co", "Co", "Co", "Co", "Si", "Si", "Si", "Si", "Si", "Si", "Si", "Si", "Co", "Co", "Co", "Co", "Si", "Si", "Si", "Si", "Si", "Si", "Si", "Si", "Co", "Co", "Co", "Co", "Si", "Si", "Si", "Si"], "positions_A": [[-10.844, 3.774, 25.74], [-10.759, 6.252, 21.683], [-8.669, 4.961, 23.719], [-10.846, 3.774, 19.94], [-10.824, 6.321, 27.515], [-6.468, 3.776, 25.839], [-6.474, 6.392, 21.68], [-4.352, 5.081, 23.721], [-6.472, 3.778, 20.044], [-6.504, 6.309, 27.518], [-8.655, 7.562, 25.81], [-8.732, 10.036, 21.668], [-6.41, 8.857, 23.725], [-8.668, 7.558, 19.655], [-8.655, 10.056, 27.514], [0.069, 3.79, 17.358], [-3.305, 1.835, 17.354], [0.002, 0.0, 17.368], [-3.313, -1.839, 17.357], [-2.18, -0.004, 16.749], [-5.467, -1.89, 16.749], [-2.186, 3.786, 16.911], [-5.458, 1.894, 16.75], [-1.099, 1.905, 16.041], [-4.368, -0.001, 15.985], [-1.095, 5.665, 16.042], [-4.358, 3.788, 16.042], [-5.465, 1.893, 14.48], [-2.186, 3.786, 14.48], [-5.465, -1.893, 14.48], [-2.186, 0.0, 14.48], [-1.093, 1.893, 13.752], [-4.372, 0.0, 13.752], [-1.093, 5.68, 13.752], [-4.372, 3.786, 13.752], [0.0, 3.786, 13.024], [-3.279, 1.893, 13.024], [0.0, 0.0, 13.024], [-3.279, -1.893, 13.024], [-4.372, 3.786, 11.441], [-1.093, 5.68, 11.441], [-4.372, 0.0, 11.441], [-1.093, 1.893, 11.441], [0.0, 3.786, 10.726], [-3.279, 1.893, 10.726], [0.0, 0.0, 10.726], [-3.279, -1.893, 10.726], [-5.465, 1.893, 9.979], [-2.186, 3.786, 9.979], [-5.465, -1.893, 9.979], [-2.186, 0.0, 9.979], [-3.279, -1.893, 8.43], [0.0, 0.0, 8.43], [-3.279, 1.893, 8.43], [0.0, 3.786, 8.43], [-5.465, 1.893, 7.694], [-2.186, 3.786, 7.694], [-5.465, -1.893, 7.694], [-2.186, 0.0, 7.694], [-4.372, 3.786, 7.068], [-1.093, 5.68, 7.068], [-4.372, 0.0, 7.068], [-1.093, 1.893, 7.068]]}}], "notes_on_the_results": {"notes": ["in the slab's own method the sheet's conduction edge lies at +0.03 eV from the Fermi level, so with 0.1 eV of smearing electrons enter that band and hold the Fermi level there; the electron barrier uses HSE06's edge with its spin–orbit shift, which lies at −0.79 eV from that one", "a negative electron barrier means that there is none, and its size is overstated, by up to 0.79 eV, since in the slab's own method, which has no spin–orbit coupling, that band begins to fill so much later", "some of the sheet's atoms lie about a bond's length from the contact's, so mixed states may lie in its gap"]}, "run_times": ["starting structure from the learned potential PET-MAD, 2 runs (51 to 63 atoms): 32 to 41 s each on 16 vCPUs (AMD EPYC, Intel Xeon).", "r²SCAN+rVV10 relaxation in our DFT code, 2 runs (51 to 63 atoms): 291 to 381 s each on 16 vCPUs (AMD EPYC).", "r²SCAN+rVV10 single point in our DFT code, 2 runs (51 to 63 atoms): 117 to 367 s each on 16 vCPUs (AMD EPYC).", "r²SCAN+rVV10 single points on the whole and its two parts in our DFT code, 2 runs (51 to 63 atoms): 109 to 136 s each on 16 vCPUs (AMD EPYC).", "HSE06 run on the free sheet of Bi₂Te₃ for its spin–orbit shifts, without the coupling, started from r²SCAN, in our DFT code (5 atoms): 61 s on 16 vCPUs (Intel Xeon).", "HSE06 run on the free sheet of Bi₂Te₃ for its spin–orbit shifts, with the coupling, started from r²SCAN, in our DFT code (5 atoms): 1,877 s on 16 vCPUs (Intel Xeon)."]}